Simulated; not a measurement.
{"formula": "Ca2BiFeO6", "space_group": "C2/m", "property": "surface energy and band edges", "of": {"face": "(1 1 0)", "termination": "half a plane of Bi, with O at 0.89 Å beneath it as cut"}, "method": {"name": "r²SCAN+U (U = 2.5 eV on Fe) on a slab, with HSE06 for the band edges that are marked so", "program": "dft", "known_error": "Magnets with a gap are untested, and on ten faces of other crystals ionisation energies were on average 0.8 eV too low in r²SCAN and 0.4 eV off in HSE06, and up to 1.7 and 1.1 too low. No slab in those tests had a U."}, "notes": ["The slab was started in the crystal's magnetic order, and no other was tried at the face.", "The band edges are the crystal's own, and leave out the face's states in the gap.", "The moments are sizes, for each element's outermost atoms, however deep those lie. Each is within a sphere whose radius is about 0.4 of its atom's shortest bond, so a change in that bond at the face changes the value by that alone.", "The cut leaves half of one plane on each side, and a face that ends in a whole plane can have very different values.", "The cut breaks 14.7 Ca–O (2.41 to 2.91 Å) and 11.0 Bi–O (2.09 to 2.10 Å) bonds per nm², for the two new faces together.", "With a U, the d or f electrons at a face may have several states, and no other was sought.", "The slab is bare and stoichiometric. A learned potential (PET-OMat) chose its cut and starting positions, from which r²SCAN+U relaxed it, with its middle held. A reconstruction may have been missed.", "The remaining notes are on the crystal's structure and ground state.", "In our tests on oxides, the gap in r²SCAN with a U missed measured ones by 0.5 eV on average, and was about as often too wide as too narrow.", "r²SCAN+U can choose the wrong magnetic order, or give one to a crystal that really has none."], "caution": "Some of these results are doubtful; see the notes after them.", "structure": {"cell": {"a": 9.647, "b": 5.623, "c": 5.609, "beta": 124.72}, "sites": [["Ca", "4i", 0.2482, 0, 0.7254], ["Bi", "2a", 0, 0, 0], ["Fe", "2d", 0, 0.5, 0.5], ["O", "4i", 0.255, 0, 0.1455], ["O", "8j", 0.0616, 0.255, 0.3178]], "relaxed_in": "r²SCAN+U (U = 2.5 eV on Fe)", "starting_structure": "a calculated one from the Alexandria database", "slab": {"atoms": 100, "thickness_A": 22.9, "surface_cell": {"a": 5.64, "b": 9.66, "gamma": 89.7}}}, "values": {"surface_energy_J_per_m2": 1.09, "ionisation_energy_eV": 4.51, "electron_affinity_eV": 3.17, "ionisation_energy_hse06_eV": 4.94, "electron_affinity_hse06_eV": 2.82, "gap_at_face_eV": 0.41, "empty_surface_states_below_conduction_bottom_eV": 0.94, "tensile_surface_stress_averaged_over_directions_N_per_m": 1.3, "outer_atoms_move_out_from_slab_middle_A": {"Bi": -0.05}, "moment_within_spheres_of_topmost_atoms_μB": {"Fe": 3.23}, "their_moment_within_spheres_in_the_crystal_μB": {"Fe": 3.96}}, "ground_state": {"method": "r²SCAN+U", "program": "dft", "energy_above_hull_meV_per_atom": 19, "magnetic_order": "antiferromagnetic"}, "notes_on_the_results": {"notes": ["Relaxed in a learned potential, the crystal itself gains a little by distorting, which may have lowered this surface energy by up to 0.04 J/m².", "The surface stress isn't converged with thickness: a thinner slab gives 2.1 N/m.", "The values leave out spin–orbit coupling, which takes the crystal's gap from 1.34 to 1.35 eV, and can move both band edges.", "Another cut of this face, which the learned potential puts about as low or lower, wasn't calculated to the end or failed a check."]}, "run_times": {"this_property": ["The learned potential PET-OMat, first guess at the structure, which DFT may not use (20 atoms): 7 s on 4 vCPUs (AMD EPYC).", "The learned potential PET-OMat, screening and relaxations of candidate slabs, 5 runs: from 61 s (at most 96 atoms, 1 face) to 12 min (at most 200 atoms, 4 faces) on 16 vCPUs, summing to 24 min.", "r²SCAN+U relaxation in a fixed cell, 7 runs (spin-polarised, cell with vacuum): from 68 s (60 atoms, 6 k-points, 6 steps) to 5.8 min (100 atoms, 12 k-points, 9 steps) on 16 vCPUs (AMD EPYC), summing to 17 min.", "r²SCAN+U single point, 16 runs (spin-polarised): from 14 s (20 atoms, 72 k-points) to 9.6 min (100 atoms, 60 k-points, cell with vacuum) on 16 vCPUs, summing to 33 min.", "r²SCAN+U single point with band energies, 4 runs (spin-polarised): from 8 s (20 atoms, 36 k-points, bands at 1 k-point) to 7.0 min (100 atoms, 12 k-points, bands at 22 k-points, cell with vacuum) on 16 vCPUs (AMD EPYC), summing to 18 min.", "HSE06 single point with band energies (20 atoms, 36 k-points, bands at 4 k-points, spin-polarised): 40 s on 16 vCPUs (AMD EPYC).", "HSE06 single point, 2 runs (spin-polarised, cell with vacuum): 3.5 min (40 atoms, 9 k-points) and 4.2 min (60 atoms, 6 k-points) on 16 vCPUs (AMD EPYC).", "Together these used 27 vCPU-hours.", "These runs were for 5 cuts of its faces together."]}}